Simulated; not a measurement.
{"formula": "Mg3ZnSn2", "space_group": "Ibam", "property": "plasma frequency and Fermi velocity", "method": {"name": "r²SCAN", "program": "The DFT code and BoltzTraP2 26.3.1", "known_error": "In our tests on 28 metals, its plasma frequencies missed the measured ones by 13% in the median and were mostly too high, most of all in the magnets Fe and FeSn, at 1.7 and 2.6 times the measured."}, "notes": ["BoltzTraP2 interpolated the bands from 331 irreducible k-points. The sums over the Fermi surface are at 300 K, without spin–orbit coupling. The plasma frequency is Drude's, unscreened. All electrons are taken to have one mean free path λ, which isn't calculated. Correlations that make electrons heavier are left out.", "The remaining notes are on the crystal's structure and ground state.", "r²SCAN puts grey tin, the reference for Sn, about 0.1 eV per atom too far below white tin, the metal (against the real difference in Mehl et al., arXiv:2010.07168). So a metal's formation energy can be about 0.1 eV too high for each Sn atom, as our fit to measured intermetallics also finds, with a wide scatter. That changes its energy above the hull only where elemental Sn is a competing phase."], "structure": {"cell": {"a": 5.959, "b": 14.329, "c": 6.375}, "sites": [["Mg", "4a", 0, 0, 0.25], ["Mg", "8j", 0.2471, 0.1694, 0], ["Zn", "4b", 0.5, 0, 0.25], ["Sn", "8j", 0.2402, 0.3707, 0]], "relaxed_in": "r²SCAN", "starting_structure": "a calculated one from the Alexandria database"}, "values": {"plasma_frequency_eV": 4.26, "rms_fermi_velocity_1e5_m_per_s": 7.54, "resistivity_times_mean_free_path_1e-16_ohm_m2": 21.8, "lowest_plasma_frequency_eV": 3.45, "highest_plasma_frequency_eV": 5.12, "resistivity_times_mean_free_path_along_best_axis_1e-16_ohm_m2": 16.2, "resistivity_times_mean_free_path_along_worst_axis_1e-16_ohm_m2": 29.0}, "ground_state": {"method": "r²SCAN", "program": "dft", "energy_above_hull_meV_per_atom": 102, "magnetic_order": "none"}, "notes_on_the_results": {"notes": ["The plasma frequency is 5.12 eV along c, 4.05 along a and 3.45 along b, with a root mean square of 4.26. On their own k-mesh, these sums have 0.28 states per eV and atom at the Fermi level.", "The resistivity times λ is 16.2 × 10⁻¹⁶ Ω m² along c, 24.0 along a and 29.0 along b, with a harmonic mean of 21.8."]}, "run_times": {"this_property": ["r²SCAN single point with band energies, 5 runs (12 atoms, 160 k-points): from 13 s (bands at 54 k-points) to 28 s (bands at 320 k-points) on 16 vCPUs (AMD EPYC), summing to 1.7 min.", "BoltzTraP2, band interpolation and Boltzmann transport, 3 runs (12 atoms, 9 bands): from 9 s (54 irreducible k-points) to 9 s (331 irreducible k-points) on 4 vCPUs (Intel Xeon), summing to 27 s.", "Together these used 29 vCPU-minutes."]}}